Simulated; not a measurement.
{"material": "amorphous Ga₅₀Ta₅₀ oxide", "family": "optical oxide films and glasses", "design": {"base": "Ta", "second": "Ga", "second_percent": 50, "third": null, "third_percent": 0, "fourth": null, "fourth_percent": 0}, "nominal_atomic_percent": {"Ga": 16.67, "O": 66.67, "Ta": 16.67}, "method": "One cell of this glass, which learned potentials quenched from the melt and DFT then relaxed. One cell's values scatter about the glass's. Springs kept the hot anions from pairing. So fast a quench leaves more disorder than a real glass has, and the composition may really crystallise or unmix. VASP then calculated the cells in r²SCAN+rVV10 at one k-point, without spin. A cell counts as relaxed if no force is over 0.15 eV/Å. A learned potential proposes how the ions follow a strain or a field, and directions in which it slides are pinned. That can leave one cell's modulus a fifth too high. The moduli are Voigt's averages, an upper bound. Neighbours are counted within 1.32 times the cation's usual distance to its three nearest anions, and their means are over the cations. The mean bond length averages each kind of bond's median. The formation energy is from the elements' crystals and molecules, whose runs had their own cutoff and k-meshes, with no correction. The electrons' responses are plain r²SCAN's. The spectrum is of independent electrons on a finer mesh, with the empty bands raised by HSE06's shift. Tauc's line is fitted where α is 30,000 to 200,000 per cm, and no gap is given where it ends well below the cells' lowest transitions. The index is at 633 nm, from ε∞ in a finite field, with that spectrum's dispersion.", "check_against_measurements": {"summary": "Against measurements on dense films and bulk glasses of oxides and oxynitrides, this method's mean error, and its root-mean-square error in a change, were: density 1% low and 5% (45 cases); Young's modulus 18% low and 21% (29 cases); index 1% high and 3% (34 cases); dielectric constant κ 3% low and 37% (76 cases); Tauc gap 13% low and 23% (31 cases, and 1 with no value). Over amorphous materials of all sorts, they were 1% high and 2% for 50 bond lengths, and 1% high and 13% for 53 coordination numbers. No formation energy or thermal conductivity was compared.", "properties": {"density": {"bar": "met", "least_change_taken_as_resolved": "12%"}, "Young's modulus": {"bar": "missed, with an error in a change of 21% (23% among films), against a bar of 11% and 64% for predicting no change", "least_change_taken_as_resolved": "26%"}, "refractive index": {"bar": "missed, with an error in a change of 4.1% among films, against a bar of 3.5% and 19% for predicting no change", "least_change_taken_as_resolved": "7%"}, "dielectric constant κ": {"bar": "missed, with an error in a change of 37% (45% among films), against a bar of 15% and 90% for predicting no change", "least_change_taken_as_resolved": "57%"}, "Tauc gap": {"bar": "missed, with an error in a change of 23%, against a bar of 9% and 39% for predicting no change", "least_change_taken_as_resolved": "26%"}, "mean bond length": {"bar": "missed, with an error in a change of 2.7% among films, against a bar of 2% and 22% for predicting no change", "least_change_taken_as_resolved": "4%"}, "mean coordination number": {"bar": "missed, with an error in a change of 13% (15% among films), against a bar of 10% and 69% for predicting no change", "least_change_taken_as_resolved": "17%"}}}, "atoms_in_the_cell": {"Ga": 17, "O": 68, "Ta": 17}, "density_g_per_cm3": 6.567, "youngs_modulus_gpa": 94.805, "mean_coordination": 5.029, "mean_bond_length_angstrom": 1.93, "formation_energy_ev_per_atom": -2.575, "static_dielectric_constant": 14.375, "refractive_index": 1.98, "tauc_gap_ev": 4.902, "bulk_modulus_gpa": 83.899, "shear_modulus_gpa": 36.139, "electronic_dielectric_constant": 3.789, "hse06_gap_between_levels_at_gamma_ev": 4.817, "failures": [], "structure_from_the_learned_potential": {"cubic_cell_side_angstrom": 11.109, "positions_angstrom": {"Ga": [[1.406, 4.716, 9.19], [2.296, 10.354, 5.17], [3.996, 6.37, 3.146], [4.01, 3.441, 4.389], [9.729, 9.153, 2.194], [0.717, 9.01, 7.711], [8.989, 7.155, 7.653], [1.534, 6.076, 1.144], [4.755, 3.709, 9.255], [4.225, 9.42, 6.925], [10.504, 0.466, 3.846], [0.085, 1.485, 1.178], [2.757, 4.498, 6.675], [1.014, 10.935, 9.704], [6.771, 5.208, 4.523], [10.671, 4.758, 6.429], [5.489, 10.158, 0.197]], "O": [[0.218, 10.87, 7.893], [5.256, 2.074, 8.493], [1.682, 1.985, 7.127], [8.035, 6.265, 3.774], [0.428, 8.079, 6.123], [4.613, 0.701, 0.596], [4.11, 9.408, 5.033], [3.949, 5.862, 6.768], [2.383, 9.565, 6.925], [1.658, 2.376, 0.708], [6.571, 5.798, 6.205], [10.834, 0.921, 10.455], [4.285, 8.854, 0.012], [9.314, 10.046, 3.784], [1.487, 9.284, 3.826], [2.283, 3.971, 4.858], [10.508, 7.674, 3.208], [3.49, 6.051, 1.313], [0.767, 0.359, 5.107], [9.493, 0.479, 5.767], [1.424, 6.212, 10.323], [4.127, 3.232, 10.889], [1.117, 5.085, 7.388], [10.361, 9.083, 0.403], [9.106, 1.577, 3.27], [6.06, 4.904, 8.993], [8.387, 7.957, 1.699], [6.869, 9.179, 4.619], [6.388, 10.363, 9.78], [4.949, 5.01, 3.919], [9.24, 5.469, 7.122], [8.115, 5.055, 1.152], [8.857, 8.628, 6.51], [0.131, 10.85, 2.156], [2.067, 10.918, 0.349], [1.175, 9.061, 9.589], [10.459, 7.872, 8.562], [9.614, 2.501, 0.801], [3.026, 3.879, 8.548], [5.825, 0.41, 3.974], [8.383, 3.969, 9.861], [3.587, 10.303, 2.606], [4.227, 3.097, 6.243], [10.85, 3.101, 5.556], [2.64, 1.004, 9.254], [1.758, 8.086, 1.268], [0.152, 5.614, 4.826], [4.178, 2.397, 2.928], [0.048, 3.706, 9.833], [9.917, 4.36, 2.958], [6.175, 10.303, 1.868], [7.246, 10.946, 6.925], [5.416, 8.225, 7.438], [10.8, 6.438, 1.04], [6.25, 6.552, 0.116], [3.373, 0.735, 5.569], [6.871, 2.2, 1.644], [0.466, 2.117, 3.035], [2.514, 6.81, 4.057], [7.985, 1.427, 9.319], [4.164, 6.561, 9.365], [7.354, 3.601, 3.899], [1.462, 4.74, 2.381], [4.661, 11.037, 7.678], [9.267, 6.647, 10.294], [10.041, 2.237, 7.996], [5.084, 7.798, 2.82], [7.408, 6.872, 8.627]], "Ta": [[8.293, 10.041, 5.56], [9.063, 6.32, 2.234], [6.565, 0.582, 8.511], [10.961, 7.67, 10.488], [5.531, 6.374, 7.617], [7.697, 5.672, 10.201], [8.455, 3.059, 2.476], [5.491, 1.202, 2.352], [4.48, 7.024, 11.069], [1.927, 9.806, 1.908], [11.027, 1.333, 6.695], [3.538, 1.522, 7.207], [0.58, 3.852, 3.731], [0.799, 7.418, 4.469], [9.674, 2.556, 9.873], [3.095, 1.676, 10.962], [5.343, 9.502, 3.575]]}}, "structure_relaxed_by_dft": {"cubic_cell_side_angstrom": 11.06, "positions_angstrom": {"Ga": [[1.403, 4.676, 9.15], [2.323, 10.335, 5.12], [3.964, 6.305, 3.129], [4.003, 3.393, 4.378], [9.642, 9.108, 2.158], [0.719, 8.98, 7.674], [8.928, 7.153, 7.631], [1.522, 6.022, 1.13], [4.751, 3.728, 9.255], [4.204, 9.391, 6.898], [10.446, 0.477, 3.817], [0.084, 1.489, 1.175], [2.753, 4.508, 6.634], [1.036, 10.894, 9.665], [6.759, 5.183, 4.537], [10.588, 4.725, 6.417], [5.485, 10.084, 0.158]], "O": [[0.209, 10.838, 7.872], [5.244, 2.082, 8.494], [1.682, 1.99, 7.078], [8.045, 6.229, 3.803], [0.406, 8.053, 6.096], [4.641, 0.698, 0.543], [4.113, 9.344, 5.004], [3.907, 5.908, 6.758], [2.367, 9.557, 6.889], [1.673, 2.368, 0.737], [6.542, 5.841, 6.196], [10.782, 0.907, 10.412], [4.213, 8.839, 11.039], [9.236, 10.017, 3.73], [1.518, 9.228, 3.79], [2.271, 3.934, 4.841], [10.444, 7.662, 3.194], [3.461, 5.971, 1.309], [0.774, 0.354, 5.079], [9.451, 0.475, 5.727], [1.413, 6.182, 10.271], [4.136, 3.255, 10.893], [1.098, 5.065, 7.356], [10.269, 9.044, 0.382], [9.015, 1.554, 3.246], [6.074, 4.896, 8.942], [8.298, 7.896, 1.679], [6.844, 9.01, 4.583], [6.424, 10.285, 9.715], [4.935, 4.974, 3.919], [9.163, 5.445, 7.133], [8.033, 5.0, 1.176], [8.808, 8.628, 6.488], [0.169, 10.787, 2.128], [2.099, 10.877, 0.325], [1.203, 9.016, 9.549], [10.413, 7.862, 8.532], [9.545, 2.481, 0.805], [3.03, 3.849, 8.508], [5.878, 0.343, 3.956], [8.348, 3.951, 9.843], [3.61, 10.334, 2.604], [4.252, 3.125, 6.236], [10.781, 3.076, 5.518], [2.645, 1.028, 9.195], [1.728, 8.058, 1.219], [0.124, 5.584, 4.804], [4.148, 2.335, 2.92], [0.065, 3.675, 9.834], [9.857, 4.328, 2.936], [6.17, 10.216, 1.841], [7.164, 10.922, 6.834], [5.404, 8.243, 7.499], [10.741, 6.405, 1.057], [6.229, 6.548, 0.144], [3.404, 0.764, 5.539], [6.813, 2.179, 1.597], [0.442, 2.083, 3.033], [2.499, 6.765, 4.062], [7.981, 1.416, 9.24], [4.147, 6.48, 9.373], [7.283, 3.563, 3.895], [1.452, 4.692, 2.368], [4.633, 11.002, 7.677], [9.267, 6.582, 10.248], [10.009, 2.298, 7.936], [5.009, 7.753, 2.688], [7.363, 6.91, 8.63]], "Ta": [[8.215, 10.005, 5.5], [9.019, 6.273, 2.22], [6.53, 0.574, 8.46], [10.941, 7.648, 10.437], [5.496, 6.385, 7.618], [7.662, 5.661, 10.162], [8.376, 3.047, 2.446], [5.468, 1.148, 2.335], [4.455, 7.004, 0.009], [1.947, 9.775, 1.891], [10.975, 1.328, 6.659], [3.536, 1.553, 7.196], [0.56, 3.83, 3.729], [0.782, 7.389, 4.448], [9.624, 2.533, 9.823], [3.105, 1.69, 10.911], [5.347, 9.416, 3.538]]}}, "run_times": ["melt and quench on the learned potential PET-MAD-S 1.6 (with VASP's single points, to correct its pressure), 6 runs (102 atoms): 1,919 to 5,560 s each on 16 vCPUs (AMD EPYC, Intel Xeon).", "r²SCAN+rVV10 relaxation in VASP, 6 runs (102 atoms): 874 to 6,448 s each on 16 vCPUs (AMD EPYC).", "r²SCAN response to a field in VASP, 4 runs (102 atoms): 1,883 to 3,281 s each on 16 vCPUs (AMD EPYC, Intel Xeon).", "r²SCAN+rVV10 force constants in VASP, 4 runs (102 atoms): 1,304 to 1,575 s each on 16 vCPUs (AMD EPYC).", "r²SCAN+rVV10 elastic constants in VASP, 6 runs (102 atoms): 1,629 to 7,271 s each on 16 vCPUs (AMD EPYC, Intel Xeon).", "HSE06 levels in VASP, 4 runs (102 atoms): 290 to 592 s each on 16 vCPUs (AMD EPYC, Intel Xeon).", "r²SCAN optical spectrum in VASP, 4 runs (102 atoms): 1,300 to 3,139 s each on 16 vCPUs (AMD EPYC)."]}